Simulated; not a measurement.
{"formula": "CrPaSe4", "space_group": "C2/c", "property": "effective masses", "method": {"name": "r²SCAN without spin–orbit coupling or phonons, as the bare bands' conductivity masses, averaged over each edge's carriers at 300 K", "program": "The DFT code and BoltzTraP2 26.3.1", "known_error": "We have no test on magnets or on f bands, whose masses depend strongly on the functional."}, "notes": ["A carrier's mass is the harmonic mean over directions.", "The distance to the next band is the least at one k-point, among the states within 0.1 eV of the edge.", "A density-of-states mass is that of one band with both spins which would hold as many carriers.", "The moments are held in their order, which a real crystal may have lost at 300 K. Another order, even of nearly the same energy, can halve or double a heavy mass.", "In reality an actinide's 5f bands are much changed by spin–orbit coupling and by correlation, which are left out, so the figures for any edge that is made of them are only a rough guide.", "Coordinates of k are in the reciprocal axes of the conventional cell.", "The remaining notes are on the crystal's structure and ground state.", "Few compounds of Pa have been made, so a missing competing phase is likelier than usual.", "r²SCAN can choose the wrong magnetic order, or give one to a crystal that really has none."], "caution": "Some of these results are doubtful; see the notes after them.", "structure": {"cell": {"a": 8.148, "b": 13.519, "c": 6.403, "beta": 127.12}, "sites": [["Cr", "4e", 0, 0.0741, 0.25], ["Pa", "4e", 0, 0.6358, 0.25], ["Se", "8f", 0.1456, 0.2137, 0.1468], ["Se", "8f", 0.2505, 0.036, 0.7354]], "relaxed_in": "r²SCAN", "starting_structure": "a calculated one from the Alexandria database"}, "values": {"electron_mass_mₑ": 1.7, "electron_masses_by_direction_mₑ": {"at 14° from [101]": 0.95, "at 3° from [10−1]": 2.1, "along b": 5.1}, "electron_density_of_states_mass_mₑ": 2.5, "effective_density_of_conduction_states_at_300_K_per_cm3": 1e+20, "conduction_bottom_at": "near k = (0.01, 1, −0.39)", "distance_to_the_next_conduction_band_of_its_spin_eV": 0.0, "distance_to_the_conduction_bottom_of_the_other_spin_eV": 0.44, "hole_mass_mₑ": 0.74, "hole_masses_by_direction_mₑ": {"along b": 0.47, "at 10° from a": 0.8, "at 10° from the normal to the ab plane": 1.6}, "hole_density_of_states_mass_mₑ": 0.79, "effective_density_of_valence_states_at_300_K_per_cm3": 1.8e+19, "valence_top_at": "near k = (0.1, 0, 0.32)", "distance_to_the_next_valence_band_of_its_spin_eV": 0.04, "distance_to_the_valence_top_of_the_other_spin_eV": 0.32}, "ground_state": {"method": "r²SCAN", "program": "dft", "energy_above_hull_meV_per_atom": 44, "magnetic_order": "ferromagnetic"}, "notes_on_the_results": {"notes": ["The gap of these bands, 0.44 eV, is well under HSE06's, 0.98, but HSE06 can overstate the gaps of such compounds, so either may be the nearer.", "The real crystal may be a metal, without these band edges.", "The remaining notes are on the crystal's structure and ground state.", "The gap depends on the magnetic order: on the k-points of the final runs in r²SCAN, an order with opposed spins at +6.1 meV per Cr has a gap about 0.3 eV wider than the given order's.", "Without a U, the gap in r²SCAN of a compound with moments on an open d shell can be several times too narrow."]}, "run_times": {"this_property": ["r²SCAN single point with band energies, 7 runs (12 atoms, 192 k-points, spin-polarised): from 19 s (bands at 2 k-points) to 82 s (bands at 278 k-points) on 16 vCPUs (Intel Xeon), summing to 6.4 min.", "BoltzTraP2, band interpolation and Boltzmann transport (12 atoms, 12 bands, 653 irreducible k-points): 37 s on 4 vCPUs (AMD EPYC).", "Together these used 1.8 vCPU-hours."]}}